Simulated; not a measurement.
{"material": "amorphous Zr₅₇Al₃₃Hf₁₀ oxide", "nominal_atomic_percent": {"Al": 11.64, "Hf": 3.53, "O": 64.73, "Zr": 20.11}, "how_its_cells_were_made": "The learned potential PET-MAD-S 1.6 cooled 6 melts of about 100 atoms (starting temperature 3600 to 4200 K) at 78 to 93 K/ps, with its pressure corrected to DFT's, to 45% of their starting temperature, and then to 300 K in a few ps. VASP, in r²SCAN+rVV10 without spin, then relaxed each glass's atoms and volume at 0 K. Springs kept the hot anions from pairing. So fast a quench leaves more disorder than a real glass has, and the composition may really crystallise or unmix.", "cells": 6, "density": {"method": "The volume that VASP's r²SCAN+rVV10 gave after the learned potential's quench.", "known_error": "It was 4% from the measured density (root mean square) in 45 oxide glasses and dense films.", "g_per_cm3": 5.33}, "thermal_conductivity": {"method": "Calculated by the harmonic theory of Allen and Feldman, in r²SCAN+rVV10 without spin, by our plane-wave PAW DFT code. That relaxed each cell's atoms again at its volume, to 0.003 eV/Å, and found its force constants by perturbation theory, at 500 eV and Γ. They were interpolated to 4×4×4 wavevectors, with the long-ranged forces of the Born charges. A mode's diffusivity sums its couplings to the others by the heat flux, and we gave that sum's delta function a Gaussian's standard deviation of 1.2 to 1.3 meV, which is four spacings of the lower half of the modes. The modes have Bose–Einstein statistics, and the structure is frozen at every temperature. Anharmonicity, the long free paths of sound waves, any electrons' heat and a film's interfaces are left out.", "known_error": "It usually reads low, and it failed its check on films. For about 55 bulk oxide glasses at room temperature, it gave a median 0.8 of the measured value, and 0.65 to 1.1 for eight in ten. About a quarter of those were measured as diffusivities, which we multiplied by our own heat capacities. For 19 oxide and nitride films the median was 0.8 too, but that range was 0.5 to 1.6, and it predicted the changes between one laboratory's films no better than assuming none. In–Zn and In–Ga–Zn oxides read 0.45 to 0.75, and no oxide of Hf or Zr could be checked. Other temperatures are nearly unchecked, and the cold values can be much lower still, as Si₃N₄'s was at 100 K.", "numerical_tests": "In tests on three to fourteen oxide cells each, other k-points, a higher cutoff or HSE06 moved the value at 300 K by under 2%. Twice the atoms moved Al₂O₃'s by 2%, and SiO₂'s by −1 ± 8%. VASP's force constants, with our own sum, agreed within 3% in two cells.", "cautions": ["Some of these results are doubtful; see the notes after them."], "at_300_k_w_per_m_k": 1.02, "its_standard_error_over_the_cells": 0.01, "by_cell_at_300_k_w_per_m_k": {"1": 1.03, "2": 1.02, "3": 1.02, "4": 1.07, "5": 0.968, "6": 1.04}, "thermal_diffusivity_at_300_k_mm2_per_s": 0.406, "by_temperature_w_per_m_k": {"100 K": 0.456, "150 K": 0.668, "200 K": 0.827, "250 K": 0.942, "300 K": 1.02, "400 K": 1.13, "500 K": 1.19, "600 K": 1.22}, "notes_on_the_results": {"cautions": ["In cell 3, some interpolated modes away from Γ are imaginary, and are left out.", "In cell 3, halving or doubling the Gaussian changes the value at 100 K by 10%."]}}, "minimum_thermal_conductivity": {"method": "Cahill and Pohl's formula, for comparison, with the speeds of sound from Voigt's averages of VASP's r²SCAN+rVV10 elastic constants. For those a learned potential proposed how the ions follow a strain.", "known_error": "For about 75 oxides and nitrides, the value at 300 K was a median 1.0 times the measured one, and 0.7 to 1.6 for eight in ten. Such cells' Young's moduli average about a fifth under the measured ones, so the speeds are probably a tenth low.", "longitudinal_and_transverse_speeds_km_per_s": [6.14, 3.21], "at_300_k_w_per_m_k": 1.1, "at_high_temperature_w_per_m_k": 1.3}, "thermodynamics": {"method": "Our harmonic sums over the same r²SCAN+rVV10 modes of our DFT code, at constant volume.", "known_error": "They weren't checked against measurements. They leave out anharmonicity, expansion, the glass transition and the configurational entropy.", "heat_capacity_j_per_g_k": {"100 K": 0.169, "150 K": 0.274, "200 K": 0.36, "250 K": 0.425, "300 K": 0.474, "400 K": 0.537, "500 K": 0.574, "600 K": 0.596}, "vibrational_entropy_at_300_k_j_per_k_and_mole_of_atoms": 17.2, "zero_point_energy_mev_per_atom": 75.0}, "vibrations": {"method": "Our sums over the same harmonic r²SCAN+rVV10 modes and Allen–Feldman diffusivities of our DFT code, with the cells pooled. A participation ratio is 1 where all atoms share a mode's energy equally.", "known_error": "They weren't checked against measurements. In four cells of various glasses, VASP's wavenumbers agreed within about 5 cm⁻¹ (root mean square). So small a cell describes the lowest band poorly, and overstates a localised mode's participation ratio.", "columns": ["per cent of the modes", "their mean diffusivity in mm²/s", "per cent of the conductivity at 300 K", "their mean participation ratio at Γ", "per cent of the infrared intensity at Γ, by the Born charges of every cell"], "by_wavenumber_per_cm": {"0 to 100": [5.4, 0.776, 14.1, 0.22, 0.7], "100 to 200": [15.5, 0.488, 24.6, 0.32, 4.6], "200 to 300": [16.7, 0.408, 20.6, 0.44, 14.8], "300 to 400": [15.3, 0.357, 14.8, 0.45, 21.8], "400 to 500": [14.5, 0.339, 11.5, 0.4, 21.6], "500 to 600": [12.3, 0.299, 7.3, 0.36, 16.5], "600 to 700": [8.4, 0.281, 3.8, 0.31, 9.1], "700 to 800": [7.5, 0.254, 2.5, 0.23, 6.2], "800 to 900": [3.9, 0.195, 0.8, 0.12, 3.8], "900 to 1000": [0.5, 0.092, 0.0, 0.04, 0.7], "1000 to 1100": [0.1, 0.026, 0.0, 0.02, 0.1]}}, "dielectric_response": {"method": "Perturbation theory in r²SCAN+rVV10 by our DFT code, on a shifted 2×2×2 mesh, with the ions' part from the harmonic modes at Γ. One soft mode can dominate that part in a cell, so these are medians over every cell.", "known_error": "These weren't themselves checked against measurements. In 356 oxide cells both constants were a median 2% above those of a method in VASP, whose static constant erred by about 25% against measured oxides. That one was 1.6 to 1.8 times too high for five of nine films with much La or Zr, and only 0.4 to 0.6 of the four highest measured constants, those of Nb₂O₅, SrTa₂O₆, LaLuO₃ and a bismuth borate.", "electronic_dielectric_constant": 4.17, "static_dielectric_constant": 18.6, "mean_born_charges_e": {"Al": 3.03, "Hf": 4.98, "O": -2.35, "Zr": 4.96}}, "run_times": ["r²SCAN+rVV10 relaxation, perturbation theory with a field and Allen–Feldman sums in our DFT code, 6 runs (97 to 102 atoms): 388 to 666 s each on 16 vCPUs (AMD EPYC)."]}